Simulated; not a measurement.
{"formula": "La2AgZn2", "space_group": "P4/mbm", "property": "optical response and colour of a metal", "method": {"name": "r²SCAN", "program": "dft", "known_error": "In our tests on 21 metals, its reflectance near 633 nm missed the measured one by 4 percentage points in the median, but by 19 to 28 in copper, TiN and AuAl₂, and in an earlier test by 38 in VN."}, "notes": ["The spectrum is that of independent particles, without local fields or spin–orbit coupling. The free electrons' damping isn't calculated, but taken as 0.1 eV. The transitions between bands are smeared by 0.1 eV, and their lifetimes, which would smooth peaks and dips, are left out.", "A reflectance is a flat surface's at normal incidence, and the colour is that of its mirror reflection in daylight. They and ε are means over polarisations. The film is free-standing and has that mean ε, and the sunlight is AM1.5G. The sphere is far smaller than the wavelength, and a value for a range is a mean over photon energy.", "r²SCAN puts the filled d bands of Ag too high, so any transitions from them begin too low, in a true metal by some tenths of an eV. r²SCAN misplaces the f levels of La, so the transitions from or to them are unreliable.", "The lowest plasmon is taken as the first energy at which ε₁ rises through zero with an ε₂ under 2, or under 5 if that zero is sharp. The strongest peak of energy loss can lie far higher. Over 8 eV ε₁ often grazes zero, so the plasmon can be many eV wide, and another zero could have counted. Its energy hasn't been tested against measurement."], "values": {"unscreened_plasma_energy_of_free_electrons_eV": 3.23, "least_unscreened_plasma_energy_over_polarisations_eV": 3.06, "polarisation_of_plasmon_and_onset": "along c", "lowest_plasmon_eV": 11.87, "interband_onset_eV": null, "reflectance_percent": {"450 nm": 61, "550 nm": 67, "633 nm": 66, "650 nm": 66}, "permittivity_at_633_nm": {"ε1": -11, "ε2": 18}, "interband_ε2": {"0.5 eV": 108, "0.75 eV": 83, "1 eV": 61, "1.25 eV": 38, "1.5 eV": 24, "2 eV": 17, "3 eV": 6.4, "5 eV": 5.4}, "plasmonic_quality_−ε1/ε2_at_633_nm": 0.64, "colour_CIELAB": {"L*": 85, "a*": -2, "b*": 4, "C*": 5}, "sunlight_absorbed_by_an_opaque_piece_percent": 31, "daylight_through_a_10_nm_film_percent": 28, "width_of_hyperbolic_range_eV": 0.0, "absorption_of_a_small_sphere_in_water_um2_per_um3": {"400 to 700 nm": 24, "700 to 1350 nm": 3.8}, "mean_interband_ε2_from_800_to_2500_nm": 59}, "structure": {"cell": {"a": 7.207, "c": 4.698}, "sites": [["La", "4g", 0.1622, 0.6622, 0], ["Ag", "2b", 0, 0, 0.5], ["Zn", "4h", 0.3667, 0.8667, 0.5]], "relaxed_in": "r²SCAN", "starting_structure": "a calculated one from the Alexandria database"}, "ground_state": {"method": "r²SCAN", "program": "dft", "energy_above_hull_meV_per_atom": 72, "magnetic_order": "none"}, "notes_on_the_results": {"notes": ["The free electrons' plasma energy is 3.23 eV (3.1 across c and 3.5 along c). The plasmon is given for light polarised along c, where the crystal conducts best. That polarisation's ε₁ first rises through zero at 3.22 eV, but with an ε₂ of 6.6 that is too damped to count as a plasmon. The lowest zero that is sharp, or has little loss, is the plasmon at 11.87 eV.", "Up to 8 eV, the mean ε₂ of the transitions between bands has a local peak of 6.7 at 5.3 eV. For light polarised along c, the ε₂ of the transitions between bands is already over 1 at 0.3 eV, the lowest energy that is looked at, so no onset is given. A clear window, in which it stays under 1 just above the plasmon, is looked for only where the plasmon lies under 5 eV.", "At 633 nm, depending on the polarisation, it reflects 68% across c and 63% along c, a contrast of 5 points.", "Between 0.5 and 5 eV, a small sphere of it in water absorbs with its most prominent peak at 4.28 eV, where its cross-section for each volume is 99 μm² per μm³ and ε is −2.9 + 3.7i for the polarisation that absorbs most. The sphere's plasmon needs ε₁ near −3.5 and a small ε₂.", "From 4.22 eV to 4.50 eV, ε₁ is negative for one polarisation and positive for another, and that is the widest of several such stretches. But to count as hyperbolic it has to be larger in size than ε₂ in both, and no such range is 0.05 eV wide. Within that stretch it comes nearest at 4.40 eV, where ε is −2.0 + 3.6i across c and 1.7 + 6.3i along c."]}, "run_times": {"this_property": ["r²SCAN single point with independent-particle optics (10 atoms, 250 k-points, 184 bands, k·p interpolation between the k-points): 3.1 min on 4 vCPUs (Intel Xeon)."]}}